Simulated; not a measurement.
{"formula": "SrSnS3", "space_group": "Pnma", "property": "point defect", "of": {"defect": "Sn on Sr's site"}, "method": {"name": "DD-RSH-CAM supercell at one k-point, with the atoms held where r²SCAN left them after a search in PBEsol, and corrected for its size", "program": "VASP 6.6.1, with our DFT code for the band gap and the permittivities, and pydefect 0.10.1 for the correction"}, "notes": ["Charges from +2 to 0 were calculated, in a supercell of 80 atoms whose images lie 11.4 Å apart. There, at one mean-value k-point, away from Γ, VASP relaxed ten defect structures with PBEsol, and then, with r²SCAN, the best at each charge that the defect held. A relaxation stops, often at its first step in the second functional, once it is predicted to gain under 4 meV more in the first or 8 meV in the second, and that gain is counted. One that runs out of steps may have up to 50 meV left. The size correction (after Kumagai and Oba) uses a static permittivity of 14 to 20 by axis.", "VASP then ran DD-RSH-CAM on three of the defect's structures and on the perfect cell, with the atoms held. Those are the states that were stable in r²SCAN or might become so, and the hybrid hasn't tested any other charge. The valence-band top is the perfect cell's highest level, moved by r²SCAN's step from its k-point to the true top, and the gap of 1.9 eV is DD-RSH-CAM's by our DFT code. These values leave out spin–orbit coupling, which hardly changes the ground state's gap. DD-RSH-CAM's share of exact exchange falls from 100% at short range to 14% at long range, which is the inverse of the crystal's electronic permittivity, and is half way between at 0.4 Å.", "The remaining notes are on the crystal's structure and ground state.", "The gap in r²SCAN is typically 20 to 30% too narrow, by our tests."], "caution": "Some of these results are doubtful; see the notes after them.", "structure": {"cell": {"a": 8.336, "b": 3.888, "c": 14.179}, "sites": [["Sr", "4c", 0.0754, 0.25, 0.1769], ["Sn", "4c", 0.3278, 0.25, 0.9422], ["S", "4c", 0.2039, 0.25, 0.785], ["S", "4c", 0.3472, 0.25, 0.5047], ["S", "4c", 0.4737, 0.25, 0.1043]], "relaxed_in": "r²SCAN", "starting_structure": "a calculated one from the Materials Project"}, "values": {"stable_charges": null, "transition_levels": null}, "ground_state": {"method": "r²SCAN", "program": "our DFT code", "energy_above_hull_meV_per_atom": 4, "magnetic_order": "none"}, "notes_on_the_results": {"notes": ["Its levels in DD-RSH-CAM aren't settled, since at a charge of +1 a carrier has a wide orbital, which in so small a cell gains up to 0.2 eV too much by exchange with itself.", "Counting from the valence-band top, the study from r²SCAN's energies, in HSE06's gap of 1.6 eV, has no level in the gap.", "These further numbers aren't settled. By DD-RSH-CAM's own states, at +2, +1 and 0, (+1/0) lies 0.24 eV above the valence-band top. The energy of so spread a hole depends on the cell. At its one k-point, the perfect crystal's highest filled level lies 0.08 eV below the valence-band top, and the hole gains up to 0.21 eV by exchange with itself."], "on_the_method": {"known_error": "This sort of defect wasn't checked systematically, but donors' levels deeper than 0.1 eV were 0.4 eV from measured ones on average, and anion vacancies' 0.2 eV."}}, "run_times": {"this_property": ["Our DFT code, r²SCAN DFPT permittivity and Born charges with their ground state (20 atoms, 60 k-points, further k-points of its own for the field's response): 56 s on 16 vCPUs (AMD EPYC).", "Our DFT code, RPA@r²SCAN dielectric matrix at one q-point with its ground state (20 atoms, 2 k-points, 1,917 empty bands, 150 eV screening cutoff): 73 s on 16 vCPUs (AMD EPYC).", "Our DFT code, DD-RSH-CAM single point (20 atoms, 32 k-points): 2.6 min on 32 vCPUs (Intel Xeon).", "Our DFT code, DD-RSH-CAM's screened stand-in single point with band energies (20 atoms, 32 k-points, bands at 4 k-points): 1.7 min on 32 vCPUs (AMD EPYC).", "Our DFT code, r²SCAN single point (20 atoms, 24 k-points): 17 s on 4 vCPUs (AMD EPYC).", "Our DFT code, HSE06 single point with band energies (20 atoms, 32 k-points, bands at 4 k-points): 2.6 min on 32 vCPUs (AMD EPYC).", "Our DFT code, r²SCAN single point with band energies (20 atoms, 42 k-points, bands at 4 k-points): 23 s on 4 vCPUs (AMD EPYC).", "Our DFT code, r²SCAN DFPT Γ-point phonons, permittivity and Born charges with their ground state (20 atoms, 60 k-points, further k-points of its own for the field's response): 1.7 min on 16 vCPUs (AMD EPYC).", "pydefect, finite-size charge corrections, 9 runs: 2 to 3 s each on 4 vCPUs (AMD EPYC), summing to 22 s.", "Its runs, timed or not, include those on the perfect crystal, and the semilocal search for the defect's structures."]}}